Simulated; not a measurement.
{"formula": "Ba5Nb4O15", "space_group": "P-3m1", "property": "relaxed structure and ground state", "method": {"name": "optB88-vdW", "program": "VASP 6.6.1", "in_general": "The crystal is relaxed with density functional theory in VASP, a plane-wave PAW code, using optB88-vdW, a nonlocal van der Waals functional, with spin. DFT starts from a learned potential's guess (PET-MAD or PET-OMat) where that lies near the starting structure, and from the starting structure too where the guess goes far. A few collinear magnetic orders are tried wherever a moment survives, and the relaxation keeps the starting symmetry unless such an order lowers it. All this is at 0 K, for perfectly ordered crystals, without zero-point energy, spin–orbit coupling or a Hubbard U. VASP gives the energies, forces and stresses, and our own optimiser moves the atoms and the cell, with the stress corrected for the finite cutoff."}, "structure": {"cell": {"a": 5.824, "c": 11.825}, "sites": [["Ba", "1a", 0, 0, 0], ["Ba", "2d", "1/3", "2/3", 0.2092], ["Ba", "2d", "1/3", "2/3", 0.5714], ["Nb", "2c", 0, 0, 0.3175], ["Nb", "2d", "1/3", "2/3", 0.8948], ["O", "3e", 0.5, 0, 0], ["O", "6i", 0.1643, 0.8357, 0.3881], ["O", "6i", 0.1691, 0.8309, 0.8076]], "relaxed_in": "optB88-vdW", "starting_structure": "a measured one from the Crystallography Open Database", "before_relaxation": {"space_group": "P-3m1", "cell": {"a": 5.795, "c": 11.788}, "sites": [["Ba", "1a", 0, 0, 0], ["Ba", "2d", "1/3", "2/3", 0.2086], ["Ba", "2d", "1/3", "2/3", 0.5728], ["Nb", "2c", 0, 0, 0.3187], ["Nb", "2d", "1/3", "2/3", 0.8959], ["O", "3e", 0.5, 0, 0], ["O", "6i", 0.163, 0.837, 0.3858], ["O", "6i", 0.1707, 0.8293, 0.8065]]}}, "values": {"volume_Å3_per_atom": 14.47, "density_g_per_cm3": 6.21, "formation_energy_eV_per_atom": -3.247, "band_gap_eV": 2.74, "least_direct_gap_eV": 2.78, "magnetic_order": "none"}, "measured": ["Measured at 298 K: a = 5.795 Å and c = 11.788 Å (Hojamberdiev et al., Dalton Transactions, 2016; COD 7039788). The relaxed volume is 1.3% larger. In the measured cell, the relaxed fractional coordinates put every atom within 0.03 Å of its measured place."], "notes_on_the_results": {"notes": ["Relaxed Ba₅Nb₄O₁₅: space group P-3m1, 24 atoms in the primitive cell, 14.47 Å³ per atom, 6.21 g/cm³", "Neighbours: Ba1 and Ba2 have 12 O at 2.72 to 2.99 Å [BaO₁₂ cuboctahedron]. Ba3 has 12 O (3 at 2.76, 6 at 2.95 and 3 at 3.25 Å) [BaO₁₂ anticuboctahedron]. Nb1 has 6 O (3 at 1.86 and 3 at 2.26 Å) [NbO₆ octahedron, uneven bonds, angles 82 to 101°]. Nb2 has 6 O (3 at 1.95 and 3 at 2.09 Å) [NbO₆ octahedron, angles 88 to 95°]. O1 has 2 Nb at 2.09 Å (180° apart) and 4 Ba (2 at 2.91 and 2 at 2.99 Å). O2 has 1 Nb at 1.86 Å and 4 Ba (1 at 2.72, 1 at 2.76 and 2 at 2.95 Å). O3 has 2 Nb at 1.95 and 2.26 Å (171° apart) and 4 Ba (1 at 2.84, 2 at 2.92 and 1 at 3.25 Å). The shortest Ba–Nb distance is 3.58 Å and Ba–Ba 3.76 Å.", "Formation energy: −3.247 eV per atom, from bcc Ba (space group Im-3m), bcc Nb (space group Im-3m) and O₂ molecules.", "Magnetism: no moments survive from a start with parallel spins.", "Band gap (optB88-vdW): 2.74 eV, indirect, from A to Γ. At their nearest, the two edges' k-points lie 0.27 Å⁻¹ apart. The least direct gap is 2.78 eV, at Γ."]}, "run_times": {"this_calculation": ["VASP, optB88-vdW single point, 2 runs (24 atoms): 1.7 min (75 k-points) and 2.7 min (18 k-points, spin-polarised, light settings) on 32 vCPUs (AMD EPYC).", "The learned potential PET-OMat, finite-difference Hessian to precondition DFT's relaxation (24 atoms): 5 s on 4 vCPUs (AMD EPYC).", "VASP, optB88-vdW relaxation (24 atoms, 18 k-points, 4 steps): 6.0 min on 32 vCPUs (AMD EPYC).", "VASP, optB88-vdW single point with band energies (24 atoms, 36 k-points, bands at 71 k-points): 10 min on 32 vCPUs (AMD EPYC).", "Together these used 11 vCPU-hours."]}}